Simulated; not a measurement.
{"formula": "Yb4Al6PoO12", "space_group": "I-43m", "property": "electric field gradients and quadrupole couplings", "method": {"name": "r²SCAN", "program": "dft", "known_error": "In our tests on 74 crystals, 83 quadrupole couplings of various elements lay typically 10% from the measured ones, and within 25% four times in five, though small ones can be far off."}, "notes": ["The gradients are for atoms at rest. Vzz is the tensor's principal value of largest size. A coupling is the size of eQVzz/h, for the isotope's tabulated quadrupole moment Q (Stone, IAEA, INDC(NDS)-0833, 2021).", "Spin–orbit coupling is left out, which can move the gradients at and beside Yb and Po. In our tests it moved some heavy elements' by next to nothing, and Bi's in Bi₂Se₃ by over half.", "The remaining notes are on the crystal's structure and ground state.", "Nearly all the compounds of Po from which the hull is built are copies of like elements' compounds, so a missing competing phase is likelier than usual.", "r²SCAN binds trivalent Yb too weakly, by about 0.6 eV for each Yb atom beyond its usual error, and divalent YbCl₂ by 0.4, in our tests against measurement.", "r²SCAN puts ytterbium's filled 4f states too high, so the real gap may be much wider than r²SCAN's.", "The ground state's two gaps alone don't show whether spin–orbit coupling has inverted the bands.", "With spin–orbit coupling a gap in r²SCAN is usually too narrow, unless the bands are inverted, so it needn't be nearer the real one than the gap without."], "structure": {"cell": {"a": 9.19}, "sites": [["Yb", "8c", 0.1984, 0.1984, 0.1984], ["Al", "12d", 0.25, 0.5, 0], ["Po", "2a", 0, 0, 0], ["O", "24g", 0.1499, 0.1499, 0.4377]], "relaxed_in": "r²SCAN", "starting_structure": "a guess, made by putting other elements into another crystal's structure, with its cell estimated from like compounds, by learned potentials and a fit to DFT's volumes"}, "values": {"sites": {"Yb": {"Vzz_1e21_V_per_m2": null}, "Al": {"Vzz_1e21_V_per_m2": 0.98, "asymmetry": 0.0, "Vzz_axis": "along ⟨100⟩", "isotope": "27Al", "quadrupole_coupling_size_MHz": 3.48, "highest_NQR_line_MHz": 1.04}, "Po": {"Vzz_1e21_V_per_m2": 0.0}, "O": {"Vzz_1e21_V_per_m2": 2.43, "asymmetry": 0.49, "isotope": "17O", "quadrupole_coupling_size_MHz": 1.5, "highest_NQR_line_MHz": 0.433}}}, "ground_state": {"method": "r²SCAN", "program": "dft", "energy_above_hull_meV_per_atom": 9, "magnetic_order": "none"}, "notes_on_the_results": {"notes": ["In 10²¹ V/m², Vzz comes out as +14.3 (asymmetry 0.00) at Yb. That isn't given as a value, since the f shell may be partly filled, and this calculation can't be relied on for which of its orbitals are filled.", "Among the atoms of Al, Vzz lies along 3 different directions.", "By Löwdin's projections, Al's p orbital along the axis of Vzz holds 0.37 electrons, and the two across it 0.41 each on average. These counts move charge from anions to cations, so they compare only between sites with like neighbours, and to about 0.03 electron. In our tests an imbalance of under 0.2 electron followed the gradient poorly."]}, "run_times": {"this_property": ["r²SCAN single point with electric field gradients (23 atoms, 5×5×5 k-mesh): 20 s on 4 vCPUs (Intel Xeon).", "r²SCAN single point (23 atoms, 5×5×5 k-mesh): 26 s on 4 vCPUs (Intel Xeon).", "Together these used 3.1 vCPU-minutes."]}}